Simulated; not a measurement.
{"formula": "Pd2As", "space_group": "Cmc2_1", "property": "phonon-limited electrical resistivity", "method": {"name": "Harmonic phonons and their coupling to the electrons by linear response in r²SCAN, without spin–orbit coupling, and then the Boltzmann equation, whose result our own script scales to the converged plasma energy", "program": "dft", "known_error": "In our tests it gave 0.35 to 1.6 times the measured resistivities of 37 compounds, and typically 0.85 times."}, "notes": ["The mesh of phonons stands for a supercell 12 Å wide. The electrons' smearing of 0.4 eV, with which the phonons were calculated, can hide a weak charge-density wave. For the sums over the Fermi surface, the phonons and their coupling were interpolated onto a much denser mesh.", "The resistivity that is given without an axis is the inverse of the conductivity's mean over directions, the mean free path is a mean too, and the plasma energy a root mean square.", "In our tests on 20 superconductors, λ in r²SCAN was typically 1.5 times the value inferred from experiment."], "caution": "Some of these results are doubtful; see the notes after them.", "structure": {"cell": {"a": 3.384, "b": 16.879, "c": 6.575}, "sites": [["Pd", "4a", 0, 0.04, 0], ["Pd", "4a", 0, 0.1677, 0.3727], ["Pd", "4a", 0, 0.3233, 0.5218], ["Pd", "4a", 0, 0.4161, 0.159], ["As", "4a", 0, 0.2016, 0.7533], ["As", "4a", 0, 0.4414, 0.7866]], "relaxed_in": "r²SCAN", "starting_structure": "a measured one from the Crystallography Open Database"}, "values": {"resistivity_300K_microohm_cm": 85, "resistivity_by_axis_300K_microohm_cm": {"a": 92, "b": 81, "c": 82}, "resistivity_rise_300K_percent_per_K": 0.34, "resistivity_77K_microohm_cm": 19, "resistivity_of_8nm_wire_along_best_of_three_axes_300K_microohm_cm": 110, "current_weighted_mean_free_path_300K_nm": 3.2, "drude_lifetime_300K_fs": 6.7, "electronic_thermal_conductivity_by_wiedemann_franz_300K_W_per_m_K": 8.7, "plasma_energy_eV": 2.9, "plasma_energy_by_axis_eV": {"a": 3.0, "b": 3.0, "c": 2.9}, "root_mean_square_fermi_speed_1e6_m_per_s": 0.43, "states_of_both_spins_at_fermi_level_per_eV_per_atom": 0.28, "electron_phonon_coupling_lambda": 0.59, "transport_electron_phonon_coupling": 0.64, "phonon_energy_below_which_half_of_the_transport_coupling_lies_meV": 5.7, "phonon_energy_below_which_half_of_the_resistivity_at_77K_lies_meV": 4.8}, "ground_state": {"method": "r²SCAN", "program": "dft", "energy_above_hull_meV_per_atom": 1, "magnetic_order": "none"}, "notes_on_the_results": {"notes": ["In μΩ cm, the resistivity is 1207 times the transport coupling, λ_tr, over the square of the plasma energy in eV, times 0.99 for how fully 300 K excites the phonons, and times 0.96 for the rest: the current favours the states that scatter least, and the bands change within kT of the Fermi level. The rise with temperature and the value at 77 K are by Ziman's formula, which at 77 K lay 10 to 80% above the full Boltzmann equation in our tests.", "The wire is a square one along b, the best of three directions at right angles, whose walls scatter every electron diffusely. Wires in other directions may differ: in our two tests on cubic metals, they gave up to 7% more in NiAl, and about twice as much in ReO₃.", "The mean free path isn't scaled to the converged plasma energy, and its convergence with the mesh for the Fermi surface wasn't checked. With an eighth of the points on the mesh for the Fermi surface, the resistivity comes out within 1%, and the wire's differs by 1%. The full mesh's density of states is within 3% of the converged one. The phonons' own mesh wasn't refined. At q = (0, 1, 0), q = (0, 1, 0.5), q = (0.5, 0.5, 0) and q = (0.5, 0.5, 0.5) in the reciprocal axes of the cell that is given, where a distortion would double the primitive cell, the phonons are merely interpolated, so an instability there could be missed."]}, "run_times": {"this_property": ["r²SCAN single point, 2 runs (12 atoms): 8 s (60 k-points) and 80 s (450 k-points) on 4 vCPUs.", "r²SCAN relaxation (12 atoms, 240 k-points, 2 steps): 18 s on 16 vCPUs (Intel Xeon).", "r²SCAN DFPT electron–phonon coupling with its ground state, Boltzmann resistivity and Eliashberg equations (12 atoms, 270 k-points, 10-point q-mesh, 5,120-point fine k- and q-mesh): 54 min on 60 vCPUs (Intel Xeon).", "Together these used 54 vCPU-hours."]}}